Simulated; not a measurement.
{"formula": "Y4CoIn3", "space_group": "P4/mmm", "property": "Bader charges", "method": {"name": "r²SCAN, with Bader's analysis of the density", "program": "our DFT code", "known_error": "In our tests on over 100 crystals, our DFT code's and VASP's mean charges of an element differed by 0.01 e in the median, and by about 0.3 e at most, in perchlorates, where our DFT code's match a calculation with all the electrons."}, "notes": ["Sites are numbered by element in the order of the structure's list, and are given only where an element's atoms differ by 0.05 e or more.", "A Bader charge is not an oxidation state: in a salt it's usually smaller, and in an alloy it also counts how the atoms share the space.", "Our own script averages the atoms' charges, and gives any maximum of the density on a bond between two like atoms of a non-metal or metalloid to those atoms.", "Electrons between the atoms, as in an electride, count as an atom's unless the density has a maximum there.", "The remaining notes are on the crystal's structure and ground state.", "r²SCAN puts the magnetic metals Cr, Fe and Co too low in energy beside many of their compounds, so one that has been made can seem unstable, most of all where that element is among its competing phases.", "r²SCAN can give a metal moments that are too large, or that the real one lacks, and can choose the wrong order."], "structure": {"cell": {"a": 3.519, "c": 16.035}, "sites": [["Y", "2g", 0, 0, 0.1016], ["Y", "2g", 0, 0, 0.3663], ["Co", "1c", 0.5, 0.5, 0], ["In", "1d", 0.5, 0.5, 0.5], ["In", "2h", 0.5, 0.5, 0.2342]], "relaxed_in": "r²SCAN", "starting_structure": "a calculated one from the Alexandria database"}, "values": {"mean_charges_e": {"Y": 1.41, "Co": -1.59, "In": -1.35}, "charges_of_unlike_sites_e": {"Y1": 1.45, "Y2": 1.38}, "mean_basin_volumes_Å3": {"Y": 17.9, "Co": 25.3, "In": 33.9}}, "ground_state": {"method": "r²SCAN", "program": "our DFT code", "energy_above_hull_meV_per_atom": 16, "magnetic_order": "ferromagnetic"}, "run_times": {"this_property": ["Our DFT code, r²SCAN single point with Bader charges (8 atoms, 484 k-points, spin-polarised): 70 s on 4 vCPUs (AMD EPYC)."]}}